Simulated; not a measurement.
{"formula": "Cs2Li2PuO4", "space_group": "C2/m", "property": "refractive index and optical absorption", "method": {"name": "r²SCAN by independent particles, moved to HSE06's gap, without excitons, local fields, phonons or spin–orbit coupling", "program": "dft", "known_error": "We have no test on magnets, and in our tests on 54 other crystals with direct gaps over 1.2 eV, it missed the refractive index measured below the gap by 3% on average."}, "notes": ["Spin–orbit coupling, which is left out, splits a partly filled f shell, and may change the gap and this spectrum markedly.", "The onsets share the error of HSE06's gap. We have no test on such magnets, and in our tests on four magnetic dioxides of actinides HSE06 missed the measured gap by 0.3 eV on average.", "The remaining notes are on the crystal's structure and ground state.", "A partly filled 5f shell has several states in r²SCAN, and a calculation can end in one that is up to 0.1 eV per atom above the lowest, with another gap and another ranking of the magnetic orders.", "r²SCAN puts the filled 5f levels of plutonium too high and the empty ones too low, so the real gap may be much wider than r²SCAN's, as it was by 1.5 to 2 eV in our tests of three dioxides.", "With spin–orbit coupling a gap in r²SCAN is usually too narrow, so it needn't be nearer the real one than the gap without.", "r²SCAN can choose the wrong magnetic order, or give one to a crystal that really has none."], "caution": "Some of these results are doubtful; see the notes after them.", "values": {"refractive_index_at_long_wavelengths": 1.87, "electronic_permittivity": 3.5, "refractive_index_at_589_nm": 1.9, "refractive_index_at_589_nm_by_polarisation": {"nearly perpendicular to the ab plane": 1.85, "at 29° from a": 1.93, "at 28° from b": 1.93}, "birefringence_at_long_wavelengths": 0.069, "birefringence_at_589_nm": 0.077, "abbe_number": 38, "onset_of_direct_absorption_at_1_per_μm_eV": 3.61, "onset_above_band_gap_eV": 0.15, "onset_of_direct_absorption_at_10_per_μm_eV": 4.96, "direct_absorption_at_589_nm_per_μm": 0, "efficiency_of_an_ideal_solar_cell_0.5_μm_thick_by_direct_absorption_percent": 0.5}, "structure": {"cell": {"a": 12.713, "b": 3.586, "c": 6.922, "beta": 109.74}, "sites": [["Cs", "4i", 0.1452, 0, 0.58], ["Li", "4i", 0.3193, 0, 0.0185], ["Pu", "2a", 0, 0, 0], ["O", "4i", 0.1848, 0, 0.108], ["O", "4i", 0.4807, 0, 0.1946]], "relaxed_in": "r²SCAN", "starting_structure": "a calculated one from the Alexandria database"}, "ground_state": {"method": "r²SCAN", "program": "dft", "energy_above_hull_meV_per_atom": 0, "magnetic_order": "antiferromagnetic"}, "notes_on_the_results": {"notes": ["Every transition is moved up by 2.03 eV, which makes the least direct gap 3.55 eV, as in HSE06. The band gap in HSE06 is 3.47 eV, and without phonons nothing is absorbed between the two.", "The transition across r²SCAN's least direct gap is forbidden or nearly so: its Kane energy 2|p|²/m is under 0.01 eV. No transition at that point up to 3.0 eV higher has a mean Kane energy of 1 eV.", "Some polarisation reaches 1 per μm at 3.59 eV, but from 4.19 to 4.59 eV none does, and only at 5.19 eV do they all. The first polarisation lies nearly perpendicular to the bc plane and the last nearly perpendicular to the bc plane, 6° apart. In between, the strongest absorption falls back to 0.28 per μm, at 4.56 eV.", "Up to 11 eV, the mean ε₂, smoothed by 0.1 eV, has 5 peaks, of which the lowest in energy and the most prominent are 0.43 at 5.0 eV, 1.6 at 5.7 eV, 3.8 at 7.8 eV and 3.5 at 9.0 eV.", "The shift exceeds the gap that it corrects, so the strength of the absorption near the edge is uncertain. Where that absorption is strong, the index is uncertain too, even at long wavelengths. In a magnet one shift for all transitions is crude, and those within an ion's own shell, which colour many such crystals, are missing. With Pu, spin–orbit coupling could lower the edge by anything from almost nothing to about 1.2 eV, and no value from this spectrum is corrected for that. If p, d or f levels of Pu form a band edge, spin–orbit coupling mixes them, which can brighten a weak or forbidden transition, though not one that parity forbids, and can shrink the spread between polarisations. r²SCAN misplaces the f levels of Pu, so the transitions from or to them are unreliable.", "A weaker band lies below the main absorption, and the onset at 1 per μm may be either's.", "The remaining notes are on the crystal's structure and ground state.", "The ground state's moments on plutonium are the spins alone, without the orbital moments that spin–orbit coupling brings. The real moments on plutonium, and their order, may be quite different, or they may vanish."]}, "run_times": {"this_property": ["HSE06 single point with band energies, 2 runs (36 atoms, 12 k-points, bands at 8 k-points, spin-polarised): 18 to 30 min each on 16 vCPUs.", "PBEsol+U single point, 2 runs (36 atoms, 4 k-points, spin-polarised): 18 to 31 s each on 4 vCPUs (Intel Xeon).", "PBEsol+U search for the lowest filling of the orbitals (36 atoms, 4 k-points, spin-polarised, light settings): 1.9 min on 4 vCPUs (Intel Xeon).", "r²SCAN single point with independent-particle optics, 2 runs (36 atoms, 96 k-points, spin-polarised): 3.2 min (1 k-point for the optics, 102 empty bands) and 58 min (168 empty bands, k·p interpolation between the k-points) on 16 vCPUs.", "Together these used 29 vCPU-hours."]}}